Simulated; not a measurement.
{"material": "amorphous Al₀.₅Sn₀.₅O₁.₅N₀.₁₇ on 4H-SiC", "family": "amorphous insulators on GaN and silicon carbide", "design": {"channel": "4H-SiC", "host": "Sn", "guest": "Al", "share": 0.5, "nitrogen": 0.1}, "what": "one cell of amorphous Al₀.₅Sn₀.₅O₁.₅N₀.₁₇", "formula": "Al22Sn22N8O65", "method": "Quenched from the melt with the learned potential PET-MAD, which also gave the vibrations, and relaxed with its cell in r²SCAN (our DFT code). The gap with vibrations is from one snapshot, so its difference from the gap at rest is noisy. A gap is at Γ. It passes over one filled level for every 20 anions, and up to as many empty ones that are spread over fewer than ten atoms. The optical permittivity is from r²SCAN in VASP.", "check_against_measurements": {"summary": "Barriers for holes were compared with 18 photoemission values from three groups, mostly of simple oxides on GaN. A change of insulator within one group's values was 0.63 eV off, against 1.03 eV for predicting no change, but among the metal oxides alone it was hardly better than predicting no change. Barriers for electrons failed the same check (1.6 eV off, no better than no change), and oxynitrides, the interface's own dipole and the other properties are unchecked.", "properties": {"barrier for holes": {"bar": "missed, with an error in a change of 0.63 eV, where 0.5 was allowed and predicting no change gives 1.03", "least_change_taken_as_resolved": "0.65 eV"}}, "failed": {"barrier for electrons": "an error in a change of 1.63 eV, against a bar of 0.50 and 1.60 for predicting no change"}}, "caveats": ["By our own rule, a cell is partly crystallised if its cations' strongest Bragg peak is over half a perfect crystal's. Glassy ones have 0.15 to 0.4 of it, and some lie between.", "The hybrid's gaps of these glasses can miss those of real films by about 2 eV either way. Silica's is 9.9 eV against a measured 8.9 (Afanas'ev and Stesmans, 2000), and MgO's barriers on GaN are 2.3 eV for holes and 0.1 for electrons, against a measured 1.2 and 2.8 (Supardan and colleagues, 2019)."], "caution": "Some of these results are doubtful; see the notes after them.", "quench_ps": 14.4, "partly_crystallised": false, "density_g_cm3": 4.892, "optical_permittivity_zz": 3.766, "gap_ev": {"r2scan": 1.914, "hse06": 2.884, "dielectric_dependent_pbe0": 3.759, "dielectric_dependent_pbe0_with_vibrations": 3.526}, "cations": {"Al": {"anions_around": 4.591, "median_bond_angstrom": 1.814}, "Sn": {"anions_around": 5.318, "median_bond_angstrom": 2.067}}, "largest_force_left_ev_angstrom": 0.033, "structure_from_learned_potential": {"lattice_angstrom": [[11.408, 0.0, 0.0], [0.0, 11.408, 0.0], [0.0, 0.0, 11.408]], "sites_fractional": [["Al", 0.0818, 0.8914, 0.5526], ["O", 0.1782, 0.0087, 0.5493], ["Al", 0.8573, 0.3671, 0.1283], ["O", 0.1658, 0.6557, 0.0205], ["O", 0.1676, 0.3935, 0.5901], ["O", 0.4255, 0.9811, 0.5397], ["O", 0.8448, 0.7092, 0.5529], ["Sn", 0.6884, 0.4703, 0.8865], ["O", 0.7922, 0.1922, 0.3762], ["Al", 0.5251, 0.6896, 0.0403], ["O", 0.2807, 0.6076, 0.5137], ["O", 0.2206, 0.8562, 0.135], ["O", 0.7316, 0.2325, 0.7959], ["N", 0.8335, 0.7285, 0.2922], ["Sn", 0.3557, 0.8411, 0.2483], ["O", 0.6354, 0.004, 0.8088], ["O", 0.9302, 0.3712, 0.3398], ["O", 0.3986, 0.3643, 0.53], ["O", 0.9496, 0.9393, 0.6101], ["O", 0.2215, 0.0938, 0.9275], ["O", 0.4131, 0.6033, 0.947], ["O", 0.0927, 0.472, 0.9084], ["O", 0.5609, 0.8138, 0.9338], ["O", 0.0632, 0.821, 0.4117], ["O", 0.0738, 0.5814, 0.4336], ["Al", 0.9296, 0.9702, 0.7712], ["Sn", 0.9679, 0.1926, 0.3406], ["O", 0.1522, 0.7649, 0.5995], ["Al", 0.1773, 0.7141, 0.4378], ["Al", 0.0537, 0.1618, 0.0806], ["Sn", 0.928, 0.566, 0.3322], ["O", 0.6583, 0.604, 0.005], ["Sn", 0.5207, 0.9908, 0.947], ["O", 0.2541, 0.4207, 0.3469], ["O", 0.2399, 0.5968, 0.7725], ["O", 0.828, 0.3955, 0.9615], ["Sn", 0.7469, 0.1259, 0.1699], ["Sn", 0.6023, 0.1655, 0.4037], ["O", 0.8125, 0.505, 0.4635], ["O", 0.0372, 0.2192, 0.9354], ["O", 0.656, 0.0949, 0.0125], ["Al", 0.2716, 0.6871, 0.6512], ["Al", 0.1251, 0.7256, 0.1548], ["O", 0.3021, 0.834, 0.4257], ["Sn", 0.4001, 0.4187, 0.9755], ["O", 0.5169, 0.8192, 0.3508], ["N", 0.6372, 0.3535, 0.4026], ["O", 0.8568, 0.0116, 0.9135], ["Sn", 0.476, 0.7989, 0.5198], ["N", 0.8531, 0.7713, 0.9861], ["Al", 0.1716, 0.1649, 0.5726], ["O", 0.4041, 0.7576, 0.6663], ["O", 0.2306, 0.6829, 0.2802], ["Al", 0.979, 0.3629, 0.918], ["Al", 0.799, 0.35, 0.4323], ["Sn", 0.5308, 0.0362, 0.6674], ["Sn", 0.7417, 0.5827, 0.6044], ["Al", 0.1907, 0.4864, 0.4731], ["Al", 0.2758, 0.6706, 0.9115], ["N", 0.6019, 0.1676, 0.58], ["O", 0.0754, 0.9559, 0.8248], ["Sn", 0.3492, 0.1451, 0.1643], ["Al", 0.9125, 0.9151, 0.0407], ["Al", 0.7382, 0.1054, 0.8782], ["O", 0.005, 0.3916, 0.081], ["O", 0.3037, 0.3503, 0.8381], ["O", 0.4146, 0.7015, 0.1542], ["O", 0.1974, 0.184, 0.7263], ["O", 0.4295, 0.084, 0.8124], ["O", 0.8089, 0.8652, 0.75], ["O", 0.1795, 0.1813, 0.1686], ["N", 0.9117, 0.2012, 0.1591], ["O", 0.4791, 0.5197, 0.3341], ["O", 0.0231, 0.0321, 0.3383], ["O", 0.2588, 0.4597, 0.0961], ["O", 0.4844, 0.4726, 0.1221], ["O", 0.5468, 0.3804, 0.8887], ["Sn", 0.5275, 0.4671, 0.5], ["O", 0.7024, 0.3047, 0.1502], ["Sn", 0.7276, 0.7609, 0.866], ["Sn", 0.7924, 0.6747, 0.1228], ["Sn", 0.6731, 0.8731, 0.2817], ["O", 0.9591, 0.124, 0.7352], ["O", 0.638, 0.4288, 0.6427], ["Sn", 0.9411, 0.8826, 0.302], ["Sn", 0.569, 0.3789, 0.2388], ["O", 0.5809, 0.6334, 0.5318], ["O", 0.2776, 0.1733, 0.4593], ["O", 0.4066, 0.9937, 0.0761], ["O", 0.2886, 0.8211, 0.8895], ["O", 0.9949, 0.3589, 0.7527], ["O", 0.8185, 0.9529, 0.1686], ["O", 0.6181, 0.8839, 0.5958], ["O", 0.3877, 0.2367, 0.0088], ["O", 0.8213, 0.2993, 0.5814], ["Al", 0.1078, 0.5076, 0.0646], ["Al", 0.342, 0.3005, 0.4023], ["O", 0.0325, 0.2126, 0.5186], ["N", 0.7366, 0.6045, 0.7796], ["Sn", 0.7931, 0.8676, 0.5726], ["N", 0.6154, 0.0486, 0.267], ["Al", 0.092, 0.1186, 0.8271], ["O", 0.0428, 0.0074, 0.0485], ["Al", 0.2997, 0.0081, 0.4492], ["Al", 0.6877, 0.279, 0.6583], ["Sn", 0.34, 0.5453, 0.2291], ["Al", 0.3209, 0.191, 0.8604], ["N", 0.4466, 0.2467, 0.286], ["O", 0.635, 0.7657, 0.1475], ["O", 0.7909, 0.9313, 0.4098], ["O", 0.3383, 0.0123, 0.2955], ["Al", 0.9493, 0.2513, 0.6487], ["O", 0.0026, 0.8204, 0.1486], ["O", 0.0429, 0.5912, 0.1883], ["Sn", 0.1863, 0.9293, 0.9731], ["Sn", 0.1662, 0.4295, 0.7567], ["O", 0.8125, 0.5093, 0.1907]]}, "structure_after_r2scan": {"lattice_angstrom": [[11.498, 0.17, -0.131], [0.17, 11.273, 0.075], [-0.131, 0.075, 11.415]], "sites_fractional": [["Al", 0.0844, 0.8939, 0.549], ["O", 0.1807, 0.009, 0.5469], ["Al", 0.8531, 0.3702, 0.1179], ["O", 0.1641, 0.6588, 0.0212], ["O", 0.1731, 0.3917, 0.5937], ["O", 0.4262, 0.9787, 0.5448], ["O", 0.85, 0.704, 0.5607], ["Sn", 0.6773, 0.4783, 0.8843], ["O", 0.7979, 0.1935, 0.3743], ["Al", 0.52, 0.6882, 0.041], ["O", 0.2839, 0.6022, 0.5152], ["O", 0.2181, 0.8574, 0.141], ["O", 0.7262, 0.2246, 0.7977], ["N", 0.8335, 0.7305, 0.2898], ["Sn", 0.3605, 0.8446, 0.2469], ["O", 0.6338, 0.9891, 0.8157], ["O", 0.935, 0.373, 0.3499], ["O", 0.4072, 0.359, 0.531], ["O", 0.9537, 0.9387, 0.6091], ["O", 0.2231, 0.0918, 0.9305], ["O", 0.4091, 0.6019, 0.9486], ["O", 0.0845, 0.4795, 0.9053], ["O", 0.5522, 0.8115, 0.9342], ["O", 0.0647, 0.8213, 0.4099], ["O", 0.0758, 0.582, 0.4339], ["Al", 0.9324, 0.973, 0.7694], ["Sn", 0.9708, 0.1956, 0.3375], ["O", 0.1601, 0.7665, 0.5964], ["Al", 0.1817, 0.7134, 0.4367], ["Al", 0.0504, 0.1666, 0.0792], ["Sn", 0.9296, 0.5647, 0.3319], ["O", 0.6516, 0.5992, 0.0125], ["Sn", 0.5151, 0.989, 0.9528], ["O", 0.2553, 0.4185, 0.3487], ["O", 0.2383, 0.5999, 0.7742], ["O", 0.8233, 0.3998, 0.9531], ["Sn", 0.7471, 0.1286, 0.1691], ["Sn", 0.6126, 0.1612, 0.4061], ["O", 0.8086, 0.5072, 0.4614], ["O", 0.037, 0.2225, 0.932], ["O", 0.6525, 0.0906, 0.0134], ["Al", 0.2785, 0.684, 0.6508], ["Al", 0.1257, 0.7245, 0.1577], ["O", 0.3079, 0.8314, 0.4236], ["Sn", 0.3977, 0.416, 0.9742], ["O", 0.5211, 0.8252, 0.3523], ["N", 0.6387, 0.351, 0.4034], ["O", 0.8582, 0.0124, 0.9114], ["Sn", 0.4796, 0.7967, 0.5203], ["N", 0.8433, 0.7755, 0.9856], ["Al", 0.1756, 0.1664, 0.5734], ["O", 0.4112, 0.7491, 0.6657], ["O", 0.2307, 0.6798, 0.2814], ["Al", 0.9751, 0.3683, 0.9127], ["Al", 0.8002, 0.3508, 0.4325], ["Sn", 0.535, 0.0313, 0.6697], ["Sn", 0.7407, 0.583, 0.6049], ["Al", 0.193, 0.4836, 0.4743], ["Al", 0.2727, 0.6729, 0.9136], ["N", 0.6122, 0.158, 0.5822], ["O", 0.0757, 0.9546, 0.8288], ["Sn", 0.3467, 0.1474, 0.1662], ["Al", 0.9119, 0.9164, 0.0392], ["Al", 0.7318, 0.0977, 0.8809], ["O", 0.0008, 0.3937, 0.0755], ["O", 0.2974, 0.3502, 0.8396], ["O", 0.4138, 0.7006, 0.1556], ["O", 0.1989, 0.1799, 0.7281], ["O", 0.4313, 0.0835, 0.8127], ["O", 0.8144, 0.8703, 0.7474], ["O", 0.1769, 0.1846, 0.1676], ["N", 0.9091, 0.2063, 0.1564], ["O", 0.4765, 0.5192, 0.3334], ["O", 0.0224, 0.0316, 0.3372], ["O", 0.2558, 0.4568, 0.0943], ["O", 0.4784, 0.4687, 0.1221], ["O", 0.5416, 0.3834, 0.8847], ["Sn", 0.5286, 0.466, 0.4987], ["O", 0.6991, 0.3091, 0.1457], ["Sn", 0.7201, 0.7753, 0.8597], ["Sn", 0.7867, 0.6764, 0.1203], ["Sn", 0.6752, 0.8721, 0.2827], ["O", 0.9628, 0.1264, 0.733], ["O", 0.6413, 0.4279, 0.6435], ["Sn", 0.9406, 0.8832, 0.2986], ["Sn", 0.5667, 0.3754, 0.2399], ["O", 0.5823, 0.6329, 0.5252], ["O", 0.2807, 0.1739, 0.4629], ["O", 0.4098, 0.9893, 0.0866], ["O", 0.2904, 0.8242, 0.8968], ["O", 0.9932, 0.3651, 0.7472], ["O", 0.8208, 0.9566, 0.1661], ["O", 0.623, 0.8774, 0.5968], ["O", 0.3885, 0.232, 0.0086], ["O", 0.8208, 0.2966, 0.5815], ["Al", 0.1041, 0.5082, 0.0628], ["Al", 0.347, 0.2977, 0.4042], ["O", 0.0362, 0.2147, 0.5179], ["N", 0.7208, 0.6148, 0.7777], ["Sn", 0.7991, 0.8666, 0.572], ["N", 0.619, 0.051, 0.2655], ["Al", 0.0934, 0.1188, 0.8277], ["O", 0.0404, 0.0108, 0.0496], ["Al", 0.3013, 0.0077, 0.4505], ["Al", 0.6912, 0.2746, 0.6588], ["Sn", 0.3366, 0.5422, 0.2274], ["Al", 0.3175, 0.1886, 0.8589], ["N", 0.4465, 0.2459, 0.2862], ["O", 0.6313, 0.7697, 0.1476], ["O", 0.7932, 0.9317, 0.4099], ["O", 0.3365, 0.0152, 0.2979], ["Al", 0.9538, 0.2539, 0.6447], ["O", 0.0017, 0.8195, 0.1463], ["O", 0.0444, 0.5894, 0.1888], ["Sn", 0.1833, 0.9287, 0.9788], ["Sn", 0.1608, 0.4359, 0.7573], ["O", 0.8158, 0.5096, 0.19]]}, "notes_on_the_results": {"known_limit": "Against 12 measured cases on GaN and SiC, ten of this method's conduction edges were within about 0.8 eV, as often high as low. MgO's was about 3 eV too low, and that of an oxide of Al and Ti 1.5 eV too high. So a change in the barrier for electrons between insulators was no better than predicting none. "}, "run_times": ["r²SCAN and HSE06 on the channel's crystal in our DFT code (8 atoms): 8 s on 16 vCPUs (Intel Xeon).", "melt, quench and vibrations of the glass with PET-MAD, 6 runs (117 atoms): 1,388 to 1,760 s each on 4 vCPUs (AMD EPYC, Intel Xeon).", "r²SCAN relaxation of the glass in our DFT code, 6 runs (117 atoms): 97 to 1,505 s each on 16 vCPUs (AMD EPYC, Intel Xeon).", "levels of the glass in our DFT code, once with HSE06 and twice with dielectric-dependent PBE0, 6 runs (117 atoms): 240 to 433 s each on 16 vCPUs (AMD EPYC).", "melt and quench of the insulator on the channel with PET-MAD, 10 runs (286 atoms): 706 to 1,508 s each on 16 vCPUs (AMD EPYC, Intel Xeon).", "r²SCAN relaxation of the stack in our DFT code, 10 runs (382 atoms): 201 to 907 s each on 16 vCPUs (AMD EPYC, Intel Xeon)."]}